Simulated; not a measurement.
{"formula": "Ta2NiS6", "space_group": "C2/m", "property": "band gap", "method": {"name": "HSE06, without phonons or spin–orbit coupling, but for the values that name the coupling", "program": "dft", "known_error": "In our tests on eight compounds of Cr, Fe, Co or Ni without moments, HSE06's gap was always wider than the measured one, by 0.5 to 2.3 eV, about as much as it lay above plain r²SCAN's."}, "notes": ["HSE06's band edges were sought on its k-mesh, at points where the ground state's bands lie at or near their edges, and where its own levels pointed to a narrower gap. So a place that symmetry doesn't fix is usually taken from those bands, and is only rough.", "The change that spin–orbit coupling makes to the gap is from HSE06 made self-consistent with it.", "Coordinates of k are in the reciprocal axes of the conventional cell."], "structure": {"cell": {"a": 11.937, "b": 3.279, "c": 9.891, "beta": 117.78}, "sites": [["Ni", "2a", 0, 0, 0], ["Ta", "4i", 0.3177, 0, 0.71], ["S", "4i", 0.0077, 0, 0.2266], ["S", "4i", 0.2069, 0, 0.1184], ["S", "4i", 0.3412, 0, 0.4616]], "relaxed_in": "r²SCAN+rVV10", "starting_structure": "a calculated one, made by putting other elements into a structure from the Materials Project or the Crystallography Open Database and relaxing it with the learned potential PET-OMat"}, "values": {"band_gap_eV": 0.24, "gap_type": "indirect", "valence_top_at": "zone-boundary point k = (0, 0, 0.5)", "conduction_bottom_at": "near k = (0.03, 0.48, 0.47)", "least_direct_gap_eV": 0.77, "least_direct_gap_at": "near k = (0.52, 0, −0.08)", "band_gap_with_spin_orbit_eV": 0.24, "least_direct_gap_with_spin_orbit_eV": 0.78}, "ground_state": {"method": "r²SCAN+rVV10", "program": "dft", "energy_above_hull_meV_per_atom": 0, "band_gap_eV": 0.0, "band_gap_with_spin_orbit_eV": 0.0, "magnetic_order": "none"}, "run_times": {"this_property": ["HSE06 single point with band energies, 8 runs (9 atoms): from 21 s (81 k-points, bands at 11 k-points) to 32 s (108 k-points, bands at 11 k-points) on 16 vCPUs (AMD EPYC), summing to 3.4 min.", "HSE06 single point, 2 runs (9 atoms): 55 s (81 k-points) and 72 s (108 k-points) on 16 vCPUs (AMD EPYC).", "HSE06+SOC single point with band energies, 2 runs (9 atoms, 81 k-points): 3.3 min (bands at 3 k-points) and 3.5 min (bands at 10 k-points) on 16 vCPUs (AMD EPYC).", "Together these used 3.3 vCPU-hours."]}}